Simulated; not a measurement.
{"formula": "CsH4I3", "space_group": "C2/m", "property": "orbital make-up of the electronic states", "method": {"name": "r²SCAN+rVV10, with Löwdin's projections of the states", "program": "our DFT code", "known_error": "In our tests on 61 crystals, our DFT code and VASP agreed within 0.05 eV on a centre and 1 point on a share nine times in ten, but another choice of orbitals often changes a share by 10 to 60% of itself, and typically moves a centre by 0.1 eV, or by 0.3 for an early metal's d and 0.7 for a metal's p."}, "notes": ["Our DFT code projects the states on free atoms' orbitals, made orthogonal by Löwdin's method, and our own script averages over energy, so counts and shares are approximate.", "A shell's centre is the mean energy of the middle 80% of its filled states, over all its element's atoms, and its marks are the means around their 10% and 90% points. Its count includes its share of the bonds, so a formally empty shell has one too.", "Energies are from the valence-band top, and states are counted down to −12 eV, or −17 for Cs 5p and I 5p. A shell may have gaps between its marks, so its centre is a mean and needn't be a level. Weight in a distant band can pull a mark far out, and the centre too.", "The shares of the highest filled and the lowest empty state are means over any states that are degenerate with them. Those within 0.3 eV can differ, since a flatter band nearby can outweigh that state.", "The rest of the states lies in shells that aren't named, such as most elements' outer s, or in no orbital, as between the atoms. Most metals' empty p shells aren't projected on, so their neighbours' counts and shares take in part of that weight.", "The empty d shell of Cs isn't projected on, so the other atoms' shares take in part of that weight.", "These states are calculated without spin–orbit coupling, which would split Cs 5p and I 5p.", "The remaining notes are on the crystal's structure and ground state.", "The gap in r²SCAN+rVV10 is typically 20 to 30% too narrow, by our tests.", "With spin–orbit coupling a gap in r²SCAN+rVV10 is usually too narrow, so it needn't be nearer the real one than the gap without."], "structure": {"cell": {"a": 16.352, "b": 5.167, "c": 6.003, "beta": 104.73}, "sites": [["Cs", "2a", 0, 0, 0], ["H", "4i", 0.1648, 0, 0.474], ["H", "4i", 0.1881, 0, 0.3819], ["I", "2d", 0, 0.5, 0.5], ["I", "4i", 0.3444, 0, 0.121]], "relaxed_in": "r²SCAN+rVV10", "starting_structure": "a calculated one from the Alexandria database"}, "values": {"filled_shells": {"Cs 5p": {"electrons_per_atom": 6.0, "centre_eV": -7.57, "lower_mark_eV": -7.6, "upper_mark_eV": -7.4}, "H 1s": {"electrons_per_atom": 1.0, "centre_eV": -4.99, "lower_mark_eV": -5.2, "upper_mark_eV": -4.8}, "I 5p": {"electrons_per_atom": 5.2, "centre_eV": -1.43, "lower_mark_eV": -3.6, "upper_mark_eV": -0.3}}, "shares_within_0.3_eV_of_the_valence_band_top_percent": {"I 5p": 98, "the rest": 2}, "shares_within_0.3_eV_of_the_conduction_band_bottom_percent": {"I 5p": 95, "the rest": 5}, "shares_of_the_highest_filled_state_percent": {"I 5p": 100}, "shares_of_the_lowest_empty_state_percent": {"I 5p": 93, "the rest": 6}}, "ground_state": {"method": "r²SCAN+rVV10", "program": "our DFT code", "energy_above_hull_meV_per_atom": 31, "magnetic_order": "none"}, "notes_on_the_results": {"notes": ["The highest energy at which Cs 5p holds most of the states is −7.47 eV, and the next band begins 2.20 eV above that."]}, "run_times": {"this_property": ["Our DFT code, r²SCAN+rVV10 single point with density of states (8 atoms, 5×5×5 k-mesh, 1,210-point k-mesh for the density of states): 32 s on 16 vCPUs (Intel Xeon)."]}}